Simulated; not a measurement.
{"title": "Electromigration barriers: the Sc adatom on Al3Sc(211)", "crystal": {"formula": "Al3Sc", "structure": "L12", "space group": "Pm-3m (221)", "r²SCAN conventional cell's edges in Å, and its angles": [4.087, 4.087, 4.087, 90.0, 90.0, 90.0]}, "face": "An ideal cut, bare and relaxed, with no search for a reconstruction or segregation. It has Al and Sc outermost. Of this plane's 2 ideal cuts it's the lowest in r²SCAN, at the exact composition. Those cuts are all between whole layers. A face with only part of its top layer wasn't among them, and can be lower.", "method": "Plane-wave PAW DFT, in a periodic slab of 96 atoms, 9.2 Å thick, with its lowest layers held, about 15 Å of vacuum and a dipole correction, at the perfect crystal's lattice at 0 K, with no spin–orbit coupling or zero-point energy. The learned potential PET-MAD proposed the starting structures, and gives none of the values. Structures and vibrations are r²SCAN's, without spin, with 0.25 eV of Gaussian smearing and k-points about 0.23 Å⁻¹ apart. Energies are single points on an interpolated mesh that is twice as fine, extrapolated from 0.15 eV of smearing to none, each with a search for lower electronic and magnetic states at 0.23 Å⁻¹. PBEsol and RPBE take those structures, scaled to their own volumes of the crystal. The smooth cutoff's middle is 360 eV in r²SCAN and 360 eV in the others. The vibrations of form 2, form 3, form 4 and the saddle of hop 6 were run separately, in 19 minutes on an H100, and aren't among its listed runs.", "lab_check": "This method missed its lab check. The main method differed from 11 measured barriers of a metal's own adatom, on faces of Al, Cu, Ir, Rh and W, by 22% on average (9 too high), and gave no value for 1 more. Our limit for passing is 20%. Vacancies, formation energies and compounds' faces are unchecked.", "our_tests": "In r²SCAN, on pure metals, larger slabs moved 47 defects' easiest barriers on average by 5% of their mean size (0.29 eV at most, and 8 by over 10%), their formation energies by 10% (0.22 eV, and 22), and 39 activation energies by 4% (0.28 eV, and 7). Denser k-points moved barriers and activation energies by under 1% on average, and δD's prefactor by up to twofold. Compounds' faces weren't tested so. A search can miss a lower form or route. ", "about": "As this defect travels it carries 1 Sc atom with it. A migration barrier is the highest saddle of the lowest route found on which the defect advances without end, over the lowest form that has the same atoms, which needn't lie on that route. How much it carries depends on its number too, so the activation energy adds its formation energy, with atoms taken from or given to the bulk. That is an effective energy at 300 °C, with the chemical potentials that the bulk's single defects set at the exact composition. δD is its number per area in equilibrium, with its vibrations' entropy, times its diffusion coefficient and an atom's volume, on a terrace with no steps or thermal expansion. Neither δD nor the activation energy is given where it forms for under 0.15 eV in this slab, since a face with so cheap a defect wouldn't stay as it was cut. Rates are from classical harmonic transition-state theory, with the forms in equilibrium with each other, and are poor for barriers under about 0.15 eV. All methods use r²SCAN's vibrations of all the free atoms, in which any mode under 1.0 THz counts as that, but for a saddle's unstable one. Diffusion is that of a walk on the listed hops. A hop with no prefactor of its own takes that of r²SCAN's limiting one, and a form with no vibrations of its own takes the entropy of r²SCAN's lowest. The walk's count of parallel paths can be threefold off. The temperatures stand for a working chip, an accelerated test and the hottest step in making its wiring, at zero pressure. The current's force isn't calculated here. Lengths are in Å, volumes in Å³, charges in e and moments in μB. Bader charges are rough, and are left out where the program found their basins unstable.", "search": {"about": "The potential tried the extra atom's hops, alone and in exchange with a neighbour. The defect could have at most two further misplaced atoms or empty sites, within about 5 Å, and no deeper than 1.6 Å. It sought no saddle over 7 eV. r²SCAN screened the likely hops by single points, and refined the lowest routes by climbing-image elastic bands.", "on the potential": {"forms": 20, "elastic bands": 362}, "in r²SCAN": {"single points": 37, "relaxations": 12, "elastic bands": 10}}, "supercell": [[11.5588, -7.0783, 0.0], [11.5588, 7.0783, 0.0], [0.0, 0.0, 24.0]], "top layers of the clean face, in r²SCAN": {"Al": {"mean Bader charge": -0.49}, "Sc": {"mean Bader charge": 1.32}}, "forms, with energies over each method's lowest": [{"form": 1, "energy, eV": {"r²SCAN": 0.0, "PBEsol": 0.0, "RPBE": 0.0}, "in r²SCAN": {"parts": [{"part": "Sc adatom", "height over the top": 0.81, "straight beneath": "no atom", "neighbours": {"Al": "1 at 2.73, 2 at 2.76", "Sc": "1 at 3.27"}, "Bader charge": 0.95, "moment": 0.27}], "structure": {"elements, in order": "Al32Sc8Al40Sc17", "positions": [[13.0036, -2.3595, 6.5], [15.8933, -2.3595, 6.5], [11.5588, -4.7189, 7.3342], [4.3345, 0.0, 8.1684], [1.4448, 0.0, 8.1684], [14.4484, -2.3595, 9.0025], [13.0036, -4.7189, 9.8367], [4.3345, 2.3594, 9.8367], [18.783, -2.3595, 6.5], [10.1139, 4.7188, 6.5], [5.7794, 2.3594, 7.3342], [10.1139, 0.0, 8.1684], [7.2242, 0.0, 8.1684], [8.6691, 4.7188, 9.0025], [7.2242, 2.3594, 9.8367], [10.1139, 2.3594, 9.8367], [13.0036, 4.7188, 6.5], [4.3345, -2.3595, 6.5], [11.5588, 2.3594, 7.3342], [15.8933, 0.0, 8.1684], [13.0036, 0.0, 8.1684], [14.4484, 4.7188, 9.0025], [13.0036, 2.3594, 9.8367], [15.8933, 2.3594, 9.8367], [7.2242, -2.3595, 6.5], [10.1139, -2.3595, 6.5], [17.3381, 2.3594, 7.3342], [21.6727, 0.0, 8.1684], [18.783, 0.0, 8.1684], [8.6691, -2.3595, 9.0025], [18.783, 2.3594, 9.8367], [10.1139, -4.7189, 9.8367], [14.4484, -4.7189, 7.3342], [11.5588, -2.3595, 9.0025], [8.6691, 2.3594, 7.3342], [17.3381, -2.3595, 9.0025], [14.4484, 2.3594, 7.3342], [11.5588, 4.7188, 9.0025], [8.6691, -4.7189, 7.3342], [5.7794, -2.3595, 9.0025], [11.5588, 7.0874, 10.654], [15.8927, -2.3705, 11.5571], [13.0137, -2.3642, 11.53], [14.4641, -4.729, 12.4179], [1.4685, 0.0047, 13.2515], [4.3246, 0.0061, 13.2437], [11.5596, -2.2744, 13.9133], [4.3647, 2.3319, 14.9729], [13.129, -4.7916, 14.9197], [2.9249, 0.1051, 15.6894], [5.78, -0.0058, 10.6521], [10.1234, 4.7229, 11.5448], [18.7662, -2.3641, 11.548], [8.6656, 2.3504, 12.41], [7.2547, 0.0028, 13.2475], [10.081, 0.0448, 13.2108], [17.3225, -2.4519, 14.1193], [10.1011, 2.3821, 14.9575], [7.2193, 2.3573, 14.9876], [8.6984, 0.1792, 15.7077], [11.5589, 0.0013, 10.6506], [4.3509, -2.3639, 11.5477], [12.9939, 4.7235, 11.5449], [14.4523, 2.3509, 12.4096], [13.0368, 0.045, 13.2109], [15.8632, 0.0034, 13.2471], [11.5588, 4.6775, 14.1317], [15.8988, 2.3582, 14.9868], [13.0165, 2.3829, 14.9568], [14.4207, 0.1816, 15.7076], [17.3374, -0.0059, 10.6521], [10.1044, -2.3641, 11.5296], [7.2247, -2.3704, 11.5567], [8.653, -4.7294, 12.4156], [18.7931, 0.0059, 13.2435], [21.6491, 0.0032, 13.2503], [5.7953, -2.4516, 14.119], [9.9852, -4.7952, 14.9146], [18.7523, 2.3317, 14.9732], [20.1913, 0.104, 15.6896], [2.8942, 0.0026, 10.7406], [11.5585, -4.7291, 12.3733], [14.4041, -2.3364, 14.1428], [11.5583, 7.0945, 15.7082], [8.6637, 0.0051, 10.7252], [5.7888, 2.3212, 12.3245], [8.6553, 4.7336, 14.0749], [5.7988, -0.0863, 15.6906], [14.4539, 0.0052, 10.7252], [11.5589, 2.3548, 12.3238], [14.4623, 4.7344, 14.0747], [11.5595, -0.0086, 15.6362], [20.2232, 0.002, 10.7402], [17.3289, 2.3215, 12.3242], [8.7146, -2.3379, 14.141], [17.3179, -0.0864, 15.6907], [-0.0119, 3.9177, 16.4908]]}}}, {"form": 2, "energy, eV": {"r²SCAN": 0.06, "PBEsol": 0.06, "RPBE": 0.03}, "in r²SCAN": {"parts": [{"part": "Sc on Al's site", "site's depth under the top": 0.7, "moment": 0.36}, {"part": "Al adatom", "height over the top": 0.66, "straight beneath": "Al, 4.8 down", "neighbours": {"Al": "1 at 2.63, 1 at 2.70, 1 at 3.28", "Sc": "1 at 2.83, 1 at 2.96, 1 at 3.13"}}], "the parts' distances from each other, from an antisite's lattice site": [3.56], "other atoms far off any site, with that distance": [["Sc", 0.6]], "its vibrations' entropy over form 1's, in k": 1.1, "its share of these defects at 300 °C": 0.45}}, {"form": 3, "energy, eV": {"r²SCAN": 0.13, "PBEsol": 0.09, "RPBE": 0.08}, "in r²SCAN": {"parts": [{"part": "Sc on Al's site", "site's depth under the top": 0.7}, {"part": "Al adatom", "height over the top": 0.72, "straight beneath": "Al, 4.9 down", "neighbours": {"Al": "1 at 2.76, 1 at 2.82, 1 at 2.84", "Sc": "1 at 2.81, 1 at 2.86"}}], "the parts' distances from each other, from an antisite's lattice site": [3.89], "its vibrations' entropy over form 1's, in k": 1.0, "its share of these defects at 300 °C": 0.1}}, {"form": 4, "energy, eV": {"r²SCAN": 0.13, "PBEsol": 0.16, "RPBE": 0.17}, "in r²SCAN": {"parts": [{"part": "Sc adatom", "height over the top": 0.91, "straight beneath": "no atom", "neighbours": {"Al": "1 at 2.82, 1 at 2.97, 1 at 3.09, 1 at 3.45", "Sc": "1 at 2.83, 1 at 3.38"}, "moment": 0.78}], "its vibrations' entropy over form 1's, in k": 1.7, "its share of these defects at 300 °C": 0.2}}, {"form": 5, "energy, eV": {"r²SCAN": 0.67, "PBEsol": 0.7, "RPBE": 0.64}, "in r²SCAN": {"parts": [{"part": "Sc on Al's site", "site's depth under the top": 0.0}, {"part": "Al adatom", "height over the top": 0.5, "straight beneath": "no atom", "neighbours": {"Al": "1 at 2.58, 1 at 2.62, 1 at 2.65", "Sc": "1 at 3.08"}}], "the parts' distances from each other, from an antisite's lattice site": [4.74]}}, {"form": 6, "energy, eV": {"r²SCAN": 0.71, "PBEsol": 0.73, "RPBE": 0.68}, "in r²SCAN": {"parts": [{"part": "Al vacancy", "site's depth under the top": 0.0}, {"part": "Al adatom", "height over the top": 0.65, "straight beneath": "no atom", "neighbours": {"Al": "1 at 2.62, 1 at 2.64, 1 at 2.74", "Sc": "1 at 2.86, 1 at 3.05"}}, {"part": "Sc adatom", "height over the top": 1.04, "straight beneath": "Sc, 2.8 down", "neighbours": {"Sc": "1 at 2.86", "Al": "1 at 2.86, 1 at 2.93, 1 at 2.99, 1 at 3.07"}, "moment": 0.61}], "the parts' distances from each other": [4.86, 4.32, 2.86]}}, {"form": 7, "energy, eV": {"r²SCAN": 1.01, "PBEsol": 1.1, "RPBE": 0.92}, "in r²SCAN": {"parts": [{"part": "Sc on Al's site", "site's depth under the top": 0.0}, {"part": "Al adatom", "height over the top": 0.91, "straight beneath": "no atom", "neighbours": {"Al": "1 at 2.56, 1 at 2.64, 1 at 3.20", "Sc": "1 at 2.85, 1 at 2.89"}}], "the parts' distances from each other, from an antisite's lattice site": [4.98], "other atoms far off any site, with that distance": [["Sc", 1.46], ["Al", 1.28], ["Al", 1.17]]}}, {"form": 8, "energy, eV": {"r²SCAN": 1.03, "PBEsol": 0.92, "RPBE": 0.91}, "in r²SCAN": {"parts": [{"part": "Sc on Al's site", "site's depth under the top": 0.0}, {"part": "Al adatom", "height over the top": 0.75, "straight beneath": "Al, 4.9 down", "neighbours": {"Al": "2 at 2.71, 1 at 3.04", "Sc": "1 at 2.79, 1 at 2.93"}}], "the parts' distances from each other, from an antisite's lattice site": [4.84]}}], "hops, with energies likewise": [{"hop": 1, "from form": 4, "to form": 1, "moves": ["Sc goes 2.04 Å"], "saddle, eV": {"r²SCAN": 0.15, "PBEsol": 0.17, "RPBE": 0.18}, "r²SCAN Vineyard prefactor from form 1, THz": 5.2}, {"hop": 2, "from form": 4, "to form": 4, "moves": ["Sc goes 1.83 Å"], "saddle, eV": {"r²SCAN": 0.18, "PBEsol": 0.21, "RPBE": 0.22}, "r²SCAN Vineyard prefactor from form 1, THz": 6.9}, {"hop": 3, "from form": 4, "to form": 6, "moves": ["Al goes 2.71 Å, from Al's site to off the sites", "Al goes 2.65 Å, from Al's site to Al's site", "Al swings aside and back"], "saddle, eV": {"r²SCAN": 0.91, "PBEsol": 1.03, "RPBE": 0.89}, "note": "To within 0.15 Å, its saddle is also that of this hop in another orientation, and they share its rate in the diffusion."}, {"hop": 4, "from form": 5, "to form": 8, "moves": ["Al goes 1.52 Å"], "saddle, eV": {"r²SCAN": 1.02, "PBEsol": 0.92, "RPBE": 0.91}}, {"hop": 5, "from form": 5, "to form": 7, "moves": ["Al goes 2.18 Å", "Sc goes 1.89 Å, from Al's site to off the sites", "Al goes 1.47 Å, from Al's site to off the sites", "Al goes 1.16 Å, from Al's site to off the sites"], "saddle, eV": {"r²SCAN": 1.22, "PBEsol": 1.12, "RPBE": 1.05}}, {"hop": 6, "from form": 5, "to form": 4, "moves": ["Sc goes 2.74 Å, from Al's site to off the sites", "Al goes 2.54 Å, from Al's site to Al's site", "Al goes 2.45 Å, from off the sites to Al's site"], "saddle, eV": {"r²SCAN": 1.43, "PBEsol": 1.4, "RPBE": 1.37}, "r²SCAN Vineyard prefactor from form 1, THz": 99.0}, {"hop": 7, "from form": 6, "to form": 5, "moves": ["Sc goes 4.52 Å, from off the sites to Al's site"], "saddle, eV": {"r²SCAN": 1.49, "PBEsol": 1.62, "RPBE": 1.42}, "r²SCAN Vineyard prefactor from form 1, THz": 70.0}], "directions": {"along [01-1]": {"the hops in one period of r²SCAN's route, each in some orientation and sense": [2, 1, 1], "limiting hop": {"r²SCAN": 2, "PBEsol": 2, "RPBE": 2}, "migration barrier, eV": {"r²SCAN": 0.18, "PBEsol": 0.21, "RPBE": 0.22, "spread": "0.04 eV, or 19% of their mean size"}, "activation energy, with its formation, eV": {"r²SCAN": 1.57, "PBEsol": 1.57, "RPBE": 1.51, "spread": "0.06 eV, or 4% of their mean size"}, "rates": {"r²SCAN unstable mode, i THz": 0.8, "r²SCAN Vineyard prefactor from form 1, in the fixed cell, THz": 6.9, "log10 of the passages over one such saddle each way, per second, over the number of defects in the lowest form": {"100 °C": {"r²SCAN": 10.4, "PBEsol": 10.0, "RPBE": 9.8, "spread": 0.6}, "300 °C": {"r²SCAN": 11.2, "PBEsol": 11.0, "RPBE": 10.9, "spread": 0.3}, "400 °C": {"r²SCAN": 11.5, "PBEsol": 11.3, "RPBE": 11.2, "spread": 0.3}}}, "log10 of the defect's own diffusion coefficient at 300 °C, in cm²/s": {"r²SCAN": -4.2, "PBEsol": -4.5, "RPBE": -4.7}, "log10 of δD, in cm³/s": {"100 °C": {"r²SCAN": -31.1, "PBEsol": -31.3, "RPBE": -30.3, "spread": 1.0}, "300 °C": {"r²SCAN": -23.8, "PBEsol": -23.9, "RPBE": -23.3, "spread": 0.6}, "400 °C": {"r²SCAN": -21.8, "PBEsol": -21.9, "RPBE": -21.3, "spread": 0.6}}, "limiting saddle, in r²SCAN": {"moving atoms": [{"element": "Sc", "off the straight line": 0.15, "neighbours": {"Sc": "1 at 2.76", "Al": "2 at 2.95, 1 at 2.98"}, "Bader charge": 1.01, "moment": 0.79}], "structure": {"elements, in order": "Al32Sc8Al40Sc17", "positions": [[13.0036, -2.3595, 6.5], [15.8933, -2.3595, 6.5], [11.5588, -4.7189, 7.3342], [4.3345, 0.0, 8.1684], [1.4448, 0.0, 8.1684], [14.4484, -2.3595, 9.0025], [13.0036, -4.7189, 9.8367], [4.3345, 2.3594, 9.8367], [18.783, -2.3595, 6.5], [10.1139, 4.7188, 6.5], [5.7794, 2.3594, 7.3342], [10.1139, 0.0, 8.1684], [7.2242, 0.0, 8.1684], [8.6691, 4.7188, 9.0025], [7.2242, 2.3594, 9.8367], [10.1139, 2.3594, 9.8367], [13.0036, 4.7188, 6.5], [4.3345, -2.3595, 6.5], [11.5588, 2.3594, 7.3342], [15.8933, 0.0, 8.1684], [13.0036, 0.0, 8.1684], [14.4484, 4.7188, 9.0025], [13.0036, 2.3594, 9.8367], [15.8933, 2.3594, 9.8367], [7.2242, -2.3595, 6.5], [10.1139, -2.3595, 6.5], [17.3381, 2.3594, 7.3342], [21.6727, 0.0, 8.1684], [18.783, 0.0, 8.1684], [8.6691, -2.3595, 9.0025], [18.783, 2.3594, 9.8367], [10.1139, -4.7189, 9.8367], [14.4484, -4.7189, 7.3342], [11.5588, -2.3595, 9.0025], [8.6691, 2.3594, 7.3342], [17.3381, -2.3595, 9.0025], [14.4484, 2.3594, 7.3342], [11.5588, 4.7188, 9.0025], [8.6691, -4.7189, 7.3342], [5.7794, -2.3595, 9.0025], [11.5595, 7.08, 10.6522], [15.9216, -2.3616, 11.5015], [12.9753, -2.3616, 11.5015], [14.4485, -4.7586, 12.3801], [1.463, 0.0156, 13.25], [4.3164, 0.0156, 13.25], [11.5619, -2.4226, 14.1128], [4.3516, 2.3984, 14.9483], [12.9866, -4.6795, 14.9487], [2.8897, 0.21, 15.7001], [5.7786, 0.0017, 10.6522], [10.1224, 4.7177, 11.5524], [18.788, -2.3642, 11.5418], [8.6672, 2.3567, 12.4247], [7.2374, 0.0218, 13.2469], [10.0904, 0.0294, 13.2456], [17.3349, -2.4226, 14.113], [10.1162, 2.3719, 14.9813], [7.2243, 2.3752, 14.9659], [8.6601, 0.1923, 15.6984], [11.5554, 0.0076, 10.6473], [4.3446, -2.363, 11.5628], [12.9935, 4.7153, 11.5628], [14.4485, 2.3536, 12.431], [13.0127, 0.0262, 13.229], [15.8842, 0.0262, 13.229], [11.5561, 4.6489, 14.1416], [15.8842, 2.3425, 15.002], [13.0127, 2.3424, 15.0019], [14.4485, 0.0798, 15.6999], [17.3415, 0.0076, 10.6473], [10.1089, -2.3642, 11.5418], [7.2158, -2.3606, 11.5524], [8.671, -4.7215, 12.4248], [18.8065, 0.0294, 13.2457], [21.6595, 0.0219, 13.2469], [5.782, -2.4294, 14.1416], [10.1138, -4.703, 14.966], [18.7807, 2.3719, 14.9813], [20.2368, 0.1923, 15.6985], [2.8897, -0.0053, 10.7446], [11.561, -4.7347, 12.3342], [14.4484, -2.3579, 13.9011], [11.5623, 7.0428, 15.6953], [8.6658, 0.0057, 10.7385], [5.7772, 2.3435, 12.3342], [8.6639, 4.7646, 14.0949], [5.7759, -0.0356, 15.6953], [14.4485, 0.003, 10.7391], [11.5575, 2.3384, 12.3351], [14.4484, 4.7499, 14.1229], [11.5469, -0.0652, 15.6875], [20.2311, 0.0057, 10.7385], [17.3395, 2.3384, 12.335], [8.6742, -2.3136, 14.0949], [17.35, -0.0652, 15.6876], [2.8908, 4.328, 16.6287]]}}}, "across [01-1]": {"the hops in one period of r²SCAN's route, each in some orientation and sense": [7, 6, 3], "limiting hop": {"r²SCAN": 7, "PBEsol": 7, "RPBE": 7}, "migration barrier, eV": {"r²SCAN": 1.49, "PBEsol": 1.62, "RPBE": 1.42, "spread": "0.20 eV, or 13% of their mean size"}, "form 1 isn't on this route, whose barrier from its own lowest form is, in eV": {"PBEsol": 1.46, "RPBE": 1.25}, "activation energy, with its formation, eV": {"r²SCAN": 2.88, "PBEsol": 2.98, "RPBE": 2.7, "spread": "0.28 eV, or 10% of their mean size"}, "rates": {"r²SCAN unstable mode, i THz": 2.1, "r²SCAN Vineyard prefactor from form 1, in the fixed cell, THz": 70.0, "log10 of the passages over one such saddle each way, per second, over the number of defects in the lowest form": {"100 °C": {"r²SCAN": -6.3, "PBEsol": -8.0, "RPBE": -5.3, "spread": 2.7}, "300 °C": {"r²SCAN": 0.7, "PBEsol": -0.4, "RPBE": 1.4, "spread": 1.8}, "400 °C": {"r²SCAN": 2.7, "PBEsol": 1.7, "RPBE": 3.2, "spread": 1.5}}}, "log10 of the defect's own diffusion coefficient at 300 °C, in cm²/s": {"r²SCAN": -14.0, "PBEsol": -15.0, "RPBE": -13.5}, "log10 of δD, in cm³/s": {"100 °C": {"r²SCAN": -47.1, "PBEsol": -48.5, "RPBE": -44.8, "spread": 3.7}, "300 °C": {"r²SCAN": -33.5, "PBEsol": -34.4, "RPBE": -32.1, "spread": 2.3}, "400 °C": {"r²SCAN": -29.8, "PBEsol": -30.6, "RPBE": -28.5, "spread": 2.1}}, "limiting saddle, in r²SCAN": {"moving atoms": [{"element": "Sc", "off the straight line": 0.63, "neighbours": {"Al": "1 at 2.67, 1 at 2.79, 1 at 3.35", "Sc": "1 at 3.27, 1 at 3.55"}, "Bader charge": 0.69}], "structure": {"elements, in order": "Al32Sc8Al40Sc17", "positions": [[13.0036, -2.3595, 6.5], [15.8933, -2.3595, 6.5], [11.5588, -4.7189, 7.3342], [4.3345, 0.0, 8.1684], [1.4448, 0.0, 8.1684], [14.4484, -2.3595, 9.0025], [13.0036, -4.7189, 9.8367], [4.3345, 2.3594, 9.8367], [18.783, -2.3595, 6.5], [10.1139, 4.7188, 6.5], [5.7794, 2.3594, 7.3342], [10.1139, 0.0, 8.1684], [7.2242, 0.0, 8.1684], [8.6691, 4.7188, 9.0025], [7.2242, 2.3594, 9.8367], [10.1139, 2.3594, 9.8367], [13.0036, 4.7188, 6.5], [4.3345, -2.3595, 6.5], [11.5588, 2.3594, 7.3342], [15.8933, 0.0, 8.1684], [13.0036, 0.0, 8.1684], [14.4484, 4.7188, 9.0025], [13.0036, 2.3594, 9.8367], [15.8933, 2.3594, 9.8367], [7.2242, -2.3595, 6.5], [10.1139, -2.3595, 6.5], [17.3381, 2.3594, 7.3342], [21.6727, 0.0, 8.1684], [18.783, 0.0, 8.1684], [8.6691, -2.3595, 9.0025], [18.783, 2.3594, 9.8367], [10.1139, -4.7189, 9.8367], [14.4484, -4.7189, 7.3342], [11.5588, -2.3595, 9.0025], [8.6691, 2.3594, 7.3342], [17.3381, -2.3595, 9.0025], [14.4484, 2.3594, 7.3342], [11.5588, 4.7188, 9.0025], [8.6691, -4.7189, 7.3342], [5.7794, -2.3595, 9.0025], [11.556, 7.0716, 10.6593], [15.9006, -2.3567, 11.5533], [13.0058, -2.3553, 11.5293], [14.4817, -4.6935, 12.2981], [1.406, -0.0728, 13.1999], [4.2761, 0.0497, 13.3107], [11.5367, -2.35, 13.9361], [4.4721, 2.367, 14.9454], [13.202, -4.9264, 14.613], [5.7798, -0.0071, 10.6665], [10.1308, 4.7242, 11.5527], [18.7747, -2.3605, 11.5477], [8.6837, 2.3547, 12.418], [7.2457, 0.0237, 13.239], [10.1009, 0.0271, 13.2507], [17.3501, -2.4264, 14.1006], [10.1456, 2.3532, 14.9944], [7.2961, 2.3653, 14.9452], [8.6907, 0.1833, 15.7085], [11.5613, -0.0012, 10.6654], [4.3435, -2.3579, 11.5569], [13.0007, 4.6985, 11.5433], [14.4435, 2.3349, 12.4375], [13.0257, 0.0095, 13.2515], [15.8601, -0.0012, 13.2523], [11.568, 4.6879, 14.1805], [15.87, 2.3617, 14.9812], [13.002, 2.3514, 15.0046], [14.447, 0.1656, 15.6999], [17.3342, 0.0005, 10.6543], [10.0977, -2.3624, 11.5288], [7.2111, -2.3595, 11.5482], [8.6378, -4.7145, 12.411], [18.7902, 0.0199, 13.2465], [21.6313, 0.0244, 13.248], [5.7554, -2.4057, 14.1225], [9.9515, -4.719, 14.9389], [18.739, 2.3649, 14.9638], [20.1845, 0.146, 15.6825], [0.3595, 3.5829, 16.3371], [2.8942, -0.0065, 10.7449], [11.5492, -4.7409, 12.3395], [14.4187, -2.3782, 14.1655], [11.5299, 7.1925, 15.7065], [8.6718, 0.004, 10.7353], [5.7965, 2.3329, 12.3275], [8.6817, 4.7507, 14.0812], [5.8298, -0.031, 15.7039], [14.449, 0.0057, 10.7331], [11.5642, 2.3467, 12.3426], [14.4444, 4.7459, 14.0973], [11.5718, -0.1539, 15.7168], [20.2208, 0.0041, 10.7359], [17.3201, 2.3333, 12.3336], [8.6469, -2.3043, 14.104], [17.3187, -0.0698, 15.694], [2.7688, 1.3255, 16.8887]]}}}}, "for reference, copper's adatom on (111), calculated alike": {"migration barrier, eV": {"r²SCAN": 0.05, "PBEsol": 0.05, "RPBE": 0.05}, "activation energy, with its formation, eV": {"r²SCAN": 0.94, "PBEsol": 0.99, "RPBE": 0.75}}, "doubts": ["Some of these results are doubtful; see the notes after them."], "notes_on_the_results": {"doubts": ["The search found other magnetic states, lower by up to 0.17 eV in r²SCAN and 0.05 eV in RPBE. Their energies are used, but their structures weren't relaxed again. r²SCAN tends to overstate metals' magnetism."]}, "run_times": ["r²SCAN relaxation of the crystal, and its stresses in each functional, in the DFT code (4 atoms): 18 s on 16 vCPUs (AMD EPYC).", "r²SCAN relaxation of the clean face in the DFT code (24 atoms): 15 s on 16 vCPUs (AMD EPYC).", "r²SCAN relaxation, 6 runs (96 to 97 atoms): 9 to 12 s each on one H100.", "r²SCAN single point, with a search for lower electronic states, in the DFT code, 16 runs (96 to 97 atoms): 26 to 61 s each on one H100.", "PBEsol single point, with a search for lower electronic states, in the DFT code, 16 runs (96 to 97 atoms): 16 to 43 s each on one H100.", "RPBE single point, with a search for lower electronic states, in the DFT code, 16 runs (96 to 97 atoms): 16 to 39 s each on one H100.", "r²SCAN vibrations in the DFT code (96 atoms): 45 s on one H100.", "search for forms and paths on a learned potential, 2 runs (97 atoms): 1,570 to 2,341 s each on 16 vCPUs (AMD EPYC).", "r²SCAN single points on proposed structures in the DFT code, 6 runs (97 atoms): 8 to 17 s each on one H100.", "r²SCAN single points on proposed structures in the DFT code (97 atoms): 297 s on 16 vCPUs (Intel Xeon Platinum 8488C).", "r²SCAN relaxation, 7 runs (97 atoms): 28 to 223 s each on 16 vCPUs (AMD EPYC, AMD EPYC 9R45, Intel Xeon, Intel Xeon 6975P-C).", "r²SCAN climbing-image elastic band in the DFT code, 2 runs (97 atoms): 212 to 298 s each on 16 vCPUs (Intel Xeon).", "r²SCAN vibrations, for some of the atoms, in the DFT code, 10 runs (97 atoms): 1,061 to 6,002 s each on 16 vCPUs (AMD EPYC, AMD EPYC 9755, Intel Xeon, Intel Xeon 6975P-C).", "r²SCAN climbing-image elastic band in the DFT code, 8 runs (97 atoms): 17 to 41 s each on one H100.", "r²SCAN vibrations, for some of the atoms, in the DFT code, 4 runs (97 atoms): 70 to 82 s each on one H100."]}